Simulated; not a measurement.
{"formula": "Sr2EuCu2GaO7", "space_group": "Ima2", "property": "lattice thermal conductivity", "of": {"temperature_K": 300}, "method": {"name": "the phonons' Boltzmann equation with three-phonon, four-phonon and isotope scattering but none by spins, and wave-like tunnelling between branches, on forces from r²SCAN", "program": "The DFT code, phono3py 4.13 and FourPhonon 1.3, with our own scripts for the force constants", "known_error": "In our test of r²SCAN near 300 K on 44 crystals that are bonded in three dimensions, it lay typically 13% above single crystals' measured values and 50% above polycrystals', and one in ten was off by a factor of 2. None of those was a metal or a magnet, or held hydrogen."}, "notes": ["The crystal is taken as perfectly ordered, and any mixing of its elements on one kind of site, as in a solid solution, would usually lower the conductivity, and greatly if their masses differ widely.", "The conductivity is a mean over directions, for the perfect lattice as it is at 0 K, whether or not that survives to this temperature.", "The force constants were fitted to the forces in 70 randomly displaced supercells, without the long-range forces of Born charges, for which the crystal's gap in r²SCAN is too narrow.", "The strongest bonds set the cubic forces' share, which says little of a loosely held atom.", "The carriers' medians are weighted by the heat that each mode carries, and that of the free path needn't be the product of the other two. These medians follow whichever modes still carry the heat, so more scattering can raise them.", "Branches are counted from the lowest at each wavevector.", "The phonons' mesh has 294 wavevectors, and a listed mode's share of the heat is that of all its equivalent wavevectors together. The modes nearest Γ also stand for the longer waves that the mesh misses, so their shares, and those of the lowest frequencies, depend on the mesh.", "Tunnelling between branches is in the conductivity, and is left out of the shares of the heat and of the medians.", "The heat capacity and the diffusivity too are the vibrations' alone.", "Wavevectors q are in the reciprocal axes of the conventional cell. After ≡ comes the shortest equivalent one.", "The remaining notes are on the crystal's structure and ground state.", "r²SCAN puts Eu's filled 4f levels too high, which narrows the gap of a compound of divalent Eu or closes it, and its volume can be 5% too small. It also binds trivalent Eu too weakly, by about 0.6 eV for each Eu atom beyond its usual error, in our test against measurement.", "Beside the open 4f shell of trivalent Ce, Eu or Yb, the gap in r²SCAN usually opens at the 4f levels, and was 4 to 8 times too narrow in our tests on five oxides.", "r²SCAN can choose the wrong magnetic order, or give one to a crystal that really has none."], "caution": "The crystal's structure or ground state is in some doubt; see the notes after the results.", "structure": {"cell": {"a": 22.982, "b": 5.494, "c": 5.392}, "sites": [["Sr", "8c", 0.1516, 0.0158, 0], ["Eu", "4a", 0, 0, 0.0028], ["Cu", "8c", 0.0735, 0.5009, 0.0031], ["Ga", "4b", 0.25, 0.5701, 0.9616], ["O", "4b", 0.25, 0.6199, 0.6133], ["O", "8c", 0.0643, 0.2485, 0.2519], ["O", "8c", 0.067, 0.7502, 0.7536], ["O", "8c", 0.1766, 0.0436, 0.5255]], "relaxed_in": "r²SCAN", "starting_structure": "a calculated one from the Materials Project"}, "values": {"conductivity_W_per_m_K": 3.4, "conductivity_by_axis_W_per_m_K": {"a": 2.5, "b": 3.6, "c": 4.2}, "isotopically_pure_conductivity_W_per_m_K": 3.4, "conductivity_in_100_nm_grains_W_per_m_K": 2.7, "conductivity_by_axis_within_one_100_nm_grain_W_per_m_K": {"a": 1.7, "b": 2.9, "c": 3.5}, "frequency_below_which_heat_is_carried_in_100_nm_grains_cm-1": {"50%": 74, "90%": 327}, "percent_of_heat_by_the_lowest_three_branches_in_100_nm_grains": 46, "lattice_thermal_diffusivity_mm2_per_s": 1.3, "isochoric_heat_capacity_MJ_per_m3_K": 2.63, "heat_carriers": {"median_free_path_nm": 16, "median_speed_km_per_s": 2.7, "median_lifetime_ps": 6.6, "percent_of_heat_capacity_that_carries_half_the_heat": 0.99}, "frequency_below_which_heat_is_carried_cm-1": {"50%": 62, "90%": 274}, "percent_of_heat_by_frequency_cm-1": {"0 to 50": 35, "50 to 100": 34, "100 to 150": 7, "150 to 200": 6, "200 to 250": 7, "250 to 300": 4, "300 to 350": 2, "350 to 400": 1, "400 to 450": 1, "over 450": 5}, "percent_of_heat_by_branch": {"1": 18, "2": 22, "3": 17, "4": 4, "5": 6, "6": 1, "7 to 78": 32}, "modes_that_carry_the_most_heat": [{"branch": 3, "at": "q = (1/3, 0, 0)", "equivalent_wavevectors": 2, "frequency_cm-1": 26, "speed_km_per_s": 5.3, "lifetime_ps": 48, "percent_of_heat": 3.7}, {"branch": 3, "at": "q = (1/3, 0, 1/7)", "equivalent_wavevectors": 4, "frequency_cm-1": 57, "speed_km_per_s": 5.1, "lifetime_ps": 9.9, "percent_of_heat": 2.6}, {"branch": 2, "at": "q = (1/3, 0, 0)", "equivalent_wavevectors": 2, "frequency_cm-1": 14, "speed_km_per_s": 3.1, "lifetime_ps": 87, "percent_of_heat": 2.2}, {"branch": 2, "at": "q = (1/3, 1/7, 1/7)", "equivalent_wavevectors": 8, "frequency_cm-1": 44, "speed_km_per_s": 2.9, "lifetime_ps": 15, "percent_of_heat": 2.1}, {"branch": 1, "at": "q = (1/3, 0, 0)", "equivalent_wavevectors": 2, "frequency_cm-1": 14, "speed_km_per_s": 3.0, "lifetime_ps": 91, "percent_of_heat": 2.1}, {"branch": 2, "at": "q = (1/3, 1/7, 0)", "equivalent_wavevectors": 4, "frequency_cm-1": 32, "speed_km_per_s": 3.2, "lifetime_ps": 20, "percent_of_heat": 2.0}, {"branch": 3, "at": "q = (1/3, 1/7, 0)", "equivalent_wavevectors": 4, "frequency_cm-1": 54, "speed_km_per_s": 4.3, "lifetime_ps": 11, "percent_of_heat": 2.0}, {"branch": 2, "at": "q = (1/3, 0, 1/7)", "equivalent_wavevectors": 4, "frequency_cm-1": 32, "speed_km_per_s": 3.1, "lifetime_ps": 19, "percent_of_heat": 1.9}], "heat_capacity_weighted_anharmonic_linewidth_percent_of_frequency": 2.6, "cubic_forces_at_classical_thermal_displacements_percent_of_harmonic": 19, "four_phonon_percent_of_heat_carrying_phonons_scattering": 8, "tunnelling_percent_of_conductivity": 15}, "ground_state": {"method": "r²SCAN", "program": "dft", "energy_above_hull_meV_per_atom": 0, "magnetic_order": "ferrimagnetic"}, "notes_on_the_results": {"notes": ["The forces are those of the ferrimagnetic state that was calculated, at 0 K. Its spins then have less symmetry than the crystal, so the fit averages the force constants over their domains, and misses the harmonic forces by 1.6%. Heat that the spins carry is left out, and so is their scattering of phonons. That scattering would lower the lattice's part, above all where the spins are disordered. In our test at 300 K, MnF₂, MnO and MnTe, and NiO and Fe₂O₃ with a U, came out at 0.7 to 1.4 times their measured conductivities, but Cr₂O₃ at 3.4 times.", "The conductivity would be 8% higher without four-phonon scattering, and unchanged in the relaxation-time approximation.", "Our own correction for the longest sound waves, which phono3py's mesh samples poorly, gives 10% of the conductivity.", "The grains' walls are taken to scatter every phonon. The conductivity in grains includes 0.52 W/(m K) of tunnelling, which was calculated again with the walls' scattering added to the modes' widths. The values by axis within one grain include tunnelling.", "Tunnelling isn't calculated again for the mean values without four-phonon scattering and with one isotope of each element, but is held at 0.52 W/(m K).", "By the fitted force constants, the lowest optical mode at Γ is 77 cm⁻¹, moving the atoms mostly along c, with 79% of its kinetic energy on Sr and 15% on Cu; and the lowest mode of the waves that double the cell, at the zone-boundary point q = (0, 0, 1) ≡ (1, 0, 0), is 40 cm⁻¹, moving the atoms mostly along c, with 41% of its kinetic energy on Eu, 26% on Cu, 19% on Sr and 14% on O. A mode can be low because its atoms are heavy, so these shares needn't show which atom is held most loosely.", "A separate calculation of its harmonic spectrum, by frozen waves, found no imaginary mode at its own wavevectors.", "The remaining notes are on the crystal's structure and ground state.", "Its Eu has a moment of about 6 μB, which marks it as trivalent, or nearly so. The real trivalent ion has no moment in its ground state, since its orbital moment, which is left out here, cancels its spin. r²SCAN also puts its one empty majority-spin 4f level at or just above the Fermi level, which closes any real gap or makes it far too narrow."]}, "run_times": {"this_property": ["Drawing of randomly displaced supercells: 2 s on 4 vCPUs (Intel Xeon).", "r²SCAN single point, 74 runs (spin-polarised): from 67 s (130 atoms, 2×2×2 k-mesh) to 11 min (130 atoms, 16 k-points) on 16 vCPUs, summing to 5.2 h.", "phono3py and FourPhonon, phonon Boltzmann transport with three-phonon scattering and randomly sampled four-phonon processes, after a fit of force constants to given forces (26 atoms, 294 three-phonon q-points): 11 min on 16 vCPUs (Intel Xeon).", "Together these used 87 vCPU-hours."]}}